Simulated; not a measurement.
{"formula": "BaIn2Sb4", "space_group": "Pnma", "property": "Bader charges", "method": {"name": "r²SCAN+rVV10, with Bader's analysis of the density", "program": "our DFT code", "known_error": "In our tests on over 100 crystals, our DFT code's and VASP's mean charges of an element differed by 0.01 e in the median, and by about 0.3 e at most, in perchlorates, where our DFT code's match a calculation with all the electrons."}, "notes": ["Sites are numbered by element in the order of the structure's list, and are given only where an element's atoms differ by 0.05 e or more.", "A Bader charge is not an oxidation state: in a salt it's usually smaller, and in an alloy it also counts how the atoms share the space.", "Our own script averages the atoms' charges, and gives any maximum of the density on a bond between two like atoms of a non-metal or metalloid to those atoms.", "The values leave out spin–orbit coupling."], "caution": "The crystal's structure or ground state is in some doubt; see the notes after the results.", "structure": {"cell": {"a": 10.237, "b": 4.537, "c": 19.633}, "sites": [["Ba", "4c", 0.2503, 0.25, 0.0452], ["In", "4c", 0.351, 0.25, 0.3638], ["In", "4c", 0.3762, 0.25, 0.7297], ["Sb", "4c", 0.0224, 0.25, 0.6425], ["Sb", "4c", 0.1037, 0.25, 0.4288], ["Sb", "4c", 0.2951, 0.25, 0.2245], ["Sb", "4c", 0.4988, 0.25, 0.5977]], "relaxed_in": "r²SCAN+rVV10", "starting_structure": "a calculated one from the Materials Project"}, "values": {"mean_charges_e": {"Ba": 1.33, "In": 0.49, "Sb": -0.58}, "charges_of_unlike_sites_e": {"Sb1": -0.11, "Sb2": -0.66, "Sb3": -0.63, "Sb4": -0.9}, "mean_basin_volumes_Å3": {"Ba": 29.0, "In": 25.4, "Sb": 37.0}}, "ground_state": {"method": "r²SCAN+rVV10", "program": "our DFT code", "energy_above_hull_meV_per_atom": 1, "magnetic_order": "none"}, "notes_on_the_results": {"notes": ["The remaining notes are on the crystal's structure and ground state.", "In r²SCAN+rVV10, a gap as narrow as this crystal's is often half the real one, or less."]}, "run_times": {"this_property": ["Our DFT code, r²SCAN+rVV10 single point with Bader charges (28 atoms, 42 k-points): 48 s on 16 vCPUs (AMD EPYC)."]}}